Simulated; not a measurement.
{"formula": "NaGe3P3", "space_group": "Pmc2_1", "property": "relaxed structure and ground state", "method": {"name": "HSEsol", "program": "dft", "in_general": "The crystal is relaxed with density functional theory in a plane-wave PAW code, using HSEsol, a hybrid of PBEsol with a quarter of exact exchange at short range, with spin. DFT starts from a learned potential's guess (PET-MAD or PET-OMat) where that lies near the starting structure, and from the starting structure too where the guess goes far. A few collinear magnetic orders are tried wherever a moment survives, and the relaxation keeps the starting symmetry unless such an order lowers it. All this is at 0 K, for perfectly ordered crystals, without zero-point energy, spin–orbit coupling, a Hubbard U or long-range dispersion forces. Here r²SCAN relaxes each crystal first and searches its magnetic orders. HSEsol then relaxes it again on a coarser k-mesh, and its energy is corrected to the usual mesh by the change that r²SCAN shows between the two. In HSE06, where we tested it, that leaves an error of about 2 meV per atom in an insulator, and up to 20 in a metal. Where both functionals give a crystal no moments and a gap of over 0.15 eV, and r²SCAN shows that the coarser mesh displaces its structure, that is corrected in the same way.", "caveats": ["HSEsol keeps HSE06's screening length, which HSE06's authors chose partly by its agreement with 13 solids' measured band gaps, and this crystal may have been among them."]}, "structure": {"cell": {"a": 3.596, "b": 8.362, "c": 10.338}, "sites": [["Na", "2a", 0, 0.1309, 0], ["Ge", "2a", 0, 0.2078, 0.2838], ["Ge", "2a", 0, 0.5017, 0.8513], ["Ge", "2b", 0.5, 0.3182, 0.5855], ["P", "2a", 0, 0.2719, 0.7215], ["P", "2b", 0.5, 0.1315, 0.4215], ["P", "2b", 0.5, 0.4328, 0.9882]], "relaxed_in": "HSEsol", "starting_structure": "a measured one from the Crystallography Open Database", "before_relaxation": {"space_group": "Pmc2_1", "cell": {"a": 3.628, "b": 8.407, "c": 10.332}, "sites": [["Na", "2a", 0, 0.13, 0], ["Ge", "2a", 0, 0.2058, 0.277], ["Ge", "2a", 0, 0.4969, 0.8549], ["Ge", "2b", 0.5, 0.3148, 0.588], ["P", "2a", 0, 0.2654, 0.7242], ["P", "2b", 0.5, 0.1288, 0.423], ["P", "2b", 0.5, 0.4323, 0.9948]]}}, "values": {"volume_Å3_per_atom": 22.2, "density_g_per_cm3": 3.57, "formation_energy_eV_per_atom": -0.194, "band_gap_eV": 1.75, "least_direct_gap_eV": 2.05, "magnetic_order": "none"}, "measured": ["Measured at 93 K: a = 3.628 Å, b = 8.407 Å and c = 10.332 Å (Feng et al., Dalton Transactions, 2011; COD 7017702). The relaxed volume is 1.4% smaller. In the measured cell, the relaxed fractional coordinates put every atom within 0.09 Å of its measured place. One Ge atom's nearest Ge in the measured crystal lies at 2.63 Å, and in the relaxed one those two lie 2.53 Å apart. Either the calculation or the measurement may be at fault, since published coordinates are often much less sure than the cell."], "notes_on_the_results": {"notes": ["Relaxed NaGe₃P₃: space group Pmc2_1, 14 atoms in the primitive cell, 22.20 Å³ per atom, 3.57 g/cm³", "Neighbours: Na has 5 P (2 at 2.95, 2 at 3.10 and 1 at 3.11 Å) and 1 Ge at 3.00 Å. Ge1 has 2 P at 2.38 Å, 1 Ge at 2.53 Å and 1 Na at 3.00 Å. Ge2 has 3 P (1 at 2.34 and 2 at 2.36 Å) and 1 Ge at 2.53 Å [GeP₃, with angles of 98 and 99°]. Ge3 has 4 P at 2.31 Å [GeP₄ tetrahedron, angles 102 to 115°]. P1 has 3 Ge (2 at 2.31 and 1 at 2.34 Å) and 1 Na at 3.11 Å. P2 and P3 have 3 Ge at 2.31 to 2.38 Å and 2 Na at 2.95 to 3.10 Å. The shortest Na–Na distance is 3.60 Å.", "Formation energy: −0.194 eV per atom, from bcc Na (space group Im-3m), Ge (space group Fd-3m) and black P (space group Cmce; measured enthalpies usually start from red P or else from white P, which lies higher).", "Magnetism: no moments.", "r²SCAN had relaxed the crystal to 22.78 Å³ per atom.", "Band gap (HSEsol): 1.75 eV, indirect, from the zone-boundary point k = (0, 0.5, 0) to the zone-boundary point k = (0.5, 0, 0). The least direct gap is 2.05 eV, at a point near k = (0, 0, 0.42). On this structure r²SCAN's gap is 1.41 eV, and its least direct gap is 1.74 eV. Here k is in the reciprocal axes of the conventional cell."]}, "run_times": {"this_calculation": ["r²SCAN single point, 6 runs (14 atoms): from 13 s (32 k-points, spin-polarised) to 54 s (120 k-points) on 4 vCPUs (Intel Xeon), summing to 3.0 min.", "r²SCAN relaxation, 2 runs (14 atoms, 7 steps): 35 s (20 k-points) and 49 s (32 k-points) on 4 vCPUs (Intel Xeon).", "r²SCAN relaxation (14 atoms, 120 k-points, 9 steps): 57 s on 16 vCPUs (Intel Xeon).", "HSEsol relaxation (14 atoms, 20 k-points, 5 steps): 4.1 min on 16 vCPUs (Intel Xeon).", "HSEsol single point (14 atoms, 20 k-points): 97 s on 16 vCPUs (Intel Xeon).", "r²SCAN single point with band energies (14 atoms, 32 k-points, bands at 65 k-points): 17 s on 16 vCPUs (AMD EPYC).", "r²SCAN single point with band energies, 2 runs (14 atoms, 32 k-points): 16 s (bands at 7 k-points) and 27 s (bands at 20 k-points) on 4 vCPUs (Intel Xeon).", "HSEsol single point with band energies (14 atoms, 48 k-points, bands at 2 k-points): 2.1 min on 16 vCPUs (Intel Xeon).", "Together these used 2.7 vCPU-hours."]}}